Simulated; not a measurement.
{"formula": "NiPtTaO6", "space_group": "P4_2nm", "property": "band gap", "method": {"name": "HSE06, without phonons or spin–orbit coupling", "program": "dft", "known_error": "In our tests HSE06 and r²SCAN disagreed on which magnets are half-metals, as on Co₂MnSi and Co₂FeSi, and we have no test of one spin's gap against measurement."}, "notes": ["HSE06 exaggerates a metal's splitting of the spins, and can make a half-metal of one that really has no such gap, or no moments.", "The calculation keeps the crystal's symmetry, so it could miss a gap that needs orbitals or charges to order, or atoms to pair.", "Spin–orbit coupling, which is left out, can open a gap in a partly filled 4d or 5d shell.", "The remaining notes are on the crystal's structure and ground state.", "r²SCAN+U can choose the wrong magnetic order, or give one to a crystal that really has none."], "caution": "The crystal's structure or ground state is in some doubt; see the notes after the results.", "values": {"band_gap_eV": 0.0, "gap_of_one_spin_eV": 2.95, "sizes_of_the_largest_moments_within_atomic_spheres_μB": {"Ni": 1.77, "Pt": 0.31, "O": 0.15}}, "structure": {"cell": {"a": 4.648, "c": 9.18}, "sites": [["Ni", "2a", 0, 0, 0], ["Pt", "2a", 0, 0, 0.3341], ["Ta", "2a", 0, 0, 0.6715], ["O", "4c", 0.1909, 0.1909, 0.5028], ["O", "4c", 0.1956, 0.1956, 0.1711], ["O", "4c", 0.2032, 0.2032, 0.8279]], "relaxed_in": "r²SCAN+U (U = 2.4 eV on Ni)", "starting_structure": "a calculated one from the Alexandria database"}, "ground_state": {"method": "r²SCAN+U", "program": "dft", "energy_above_hull_meV_per_atom": 51, "band_gap_eV": 0.0, "band_gap_with_spin_orbit_eV": 0.0, "magnetic_order": "ferromagnetic"}, "notes_on_the_results": {"notes": ["The bands touch, cross or nearly do, so any gap is under 0.05 eV.", "The band edges aren't followed once the gap has closed, so how far the bands overlap or have crossed is unknown.", "It is a half-metal in HSE06: the majority spin has a gap of 2.95 eV, with the Fermi level about 0.3 eV above the gap's lower edge.", "In r²SCAN+U it isn't a half-metal.", "The remaining notes are on the crystal's structure and ground state.", "The crystal comes out as a metal with its U, which suits insulators: a U favours moments, and an order of charges or orbitals that would open a gap can be missed.", "Spin–orbit coupling takes the ground state's density of states at the Fermi level from 0.30 to 0.39 per eV per atom."]}, "run_times": {"this_property": ["HSE06 single point with band energies, 2 runs (18 atoms, 64 k-points, bands at 6 k-points, spin-polarised): 71 to 81 s each on 16 vCPUs (AMD EPYC).", "PBEsol+U single point, 2 runs (18 atoms, 18 k-points, spin-polarised): 12 to 13 s each on 4 vCPUs (AMD EPYC).", "PBEsol+U search for the lowest filling of the orbitals (18 atoms, 18 k-points, spin-polarised, light settings): 83 s on 4 vCPUs (AMD EPYC).", "Together these used 48 vCPU-minutes."]}}